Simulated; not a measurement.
{"material": "amorphous Si₀.₆Be₀.₄O₁.₆ on GaN", "family": "amorphous insulators on GaN and silicon carbide", "design": {"channel": "GaN", "host": "Si", "guest": "Be", "share": 0.4, "nitrogen": 0}, "what": "one cell of amorphous Si₀.₆Be₀.₄O₁.₆", "formula": "Be19O77Si29", "method": "Quenched from the melt with the learned potential PET-MAD, which also gave the vibrations, and relaxed with its cell in r²SCAN (our DFT code). The gap with vibrations is from one snapshot, so its difference from the gap at rest is noisy. A gap is at Γ. It passes over one filled level for every 20 anions, and up to as many empty ones that are spread over fewer than ten atoms. The optical permittivity is from r²SCAN in VASP.", "check_against_measurements": {"summary": "Barriers for holes were compared with 18 photoemission values from three groups, mostly of simple oxides on GaN. A change of insulator within one group's values was 0.63 eV off, against 1.03 eV for predicting no change, but among the metal oxides alone it was hardly better than predicting no change. Barriers for electrons failed the same check (1.6 eV off, no better than no change), and oxynitrides, the interface's own dipole and the other properties are unchecked.", "properties": {"barrier for holes": {"bar": "missed, with an error in a change of 0.63 eV, where 0.5 was allowed and predicting no change gives 1.03", "least_change_taken_as_resolved": "0.65 eV"}}, "failed": {"barrier for electrons": "an error in a change of 1.63 eV, against a bar of 0.50 and 1.60 for predicting no change"}}, "known_limit": "Against 12 measured cases on GaN and SiC, ten of this method's conduction edges were within about 0.8 eV, as often high as low. MgO's was about 3 eV too low, and that of an oxide of Al and Ti 1.5 eV too high. So a change in the barrier for electrons between insulators was no better than predicting none.", "caveats": ["By our own rule, a cell is partly crystallised if its cations' strongest Bragg peak is over half a perfect crystal's. Glassy ones have 0.15 to 0.4 of it, and some lie between.", "The hybrid's gaps of these glasses can miss those of real films by about 2 eV either way. Silica's is 9.9 eV against a measured 8.9 (Afanas'ev and Stesmans, 2000), and MgO's barriers on GaN are 2.3 eV for holes and 0.1 for electrons, against a measured 1.2 and 2.8 (Supardan and colleagues, 2019)."], "quench_ps": 14.4, "partly_crystallised": false, "density_g_cm3": 2.274, "optical_permittivity_zz": 2.256, "gap_ev": {"r2scan": 5.494, "hse06": 6.619, "dielectric_dependent_pbe0": 9.362, "dielectric_dependent_pbe0_with_vibrations": 9.2}, "cations": {"Be": {"anions_around": 3.474, "median_bond_angstrom": 1.584}, "Si": {"anions_around": 4.034, "median_bond_angstrom": 1.62}}, "largest_force_left_ev_angstrom": 0.04, "structure_from_learned_potential": {"lattice_angstrom": [[11.777, 0.0, 0.0], [0.0, 11.777, 0.0], [0.0, 0.0, 11.777]], "sites_fractional": [["O", 0.1537, 0.8626, 0.24], ["O", 0.0553, 0.5888, 0.5309], ["O", 0.6865, 0.0511, 0.6035], ["O", 0.5627, 0.4573, 0.2918], ["Si", 0.189, 0.1148, 0.453], ["Si", 0.0962, 0.9844, 0.2364], ["Be", 0.097, 0.4985, 0.604], ["Si", 0.8243, 0.3997, 0.1941], ["O", 0.3937, 0.3317, 0.2117], ["O", 0.1967, 0.2532, 0.7699], ["Si", 0.5209, 0.8205, 0.093], ["Si", 0.6304, 0.2124, 0.913], ["Si", 0.4785, 0.9476, 0.4048], ["O", 0.611, 0.8312, 0.1992], ["O", 0.7165, 0.9195, 0.7892], ["O", 0.9265, 0.9103, 0.8386], ["O", 0.5611, 0.6509, 0.5492], ["Be", 0.78, 0.4045, 0.5362], ["Si", 0.1215, 0.7283, 0.2216], ["Be", 0.3175, 0.4157, 0.1406], ["O", 0.1629, 0.4275, 0.9093], ["Si", 0.0877, 0.1939, 0.8321], ["Si", 0.803, 0.8798, 0.8871], ["Be", 0.2362, 0.3888, 0.7931], ["O", 0.5776, 0.3331, 0.6998], ["Be", 0.3937, 0.2432, 0.4859], ["Si", 0.6993, 0.6759, 0.9876], ["Be", 0.8244, 0.832, 0.4439], ["O", 0.4263, 0.7339, 0.1393], ["O", 0.6757, 0.4755, 0.4881], ["O", 0.4452, 0.478, 0.6059], ["O", 0.743, 0.6703, 0.1231], ["O", 0.0957, 0.0335, 0.1078], ["Be", 0.7157, 0.4341, 0.9661], ["O", 0.4823, 0.302, 0.4219], ["O", 0.9688, 0.988, 0.2886], ["O", 0.723, 0.1772, 0.4124], ["O", 0.8225, 0.986, 0.4277], ["Be", 0.1864, 0.3476, 0.0147], ["Si", 0.3948, 0.9735, 0.652], ["O", 0.7824, 0.9463, 0.007], ["O", 0.8097, 0.8221, 0.2906], ["O", 0.931, 0.7787, 0.4894], ["Si", 0.0421, 0.7072, 0.4646], ["Si", 0.7121, 0.7467, 0.2318], ["Si", 0.089, 0.5166, 0.8334], ["Si", 0.937, 0.3641, 0.712], ["O", 0.6878, 0.1503, 0.0202], ["Si", 0.7839, 0.0687, 0.0688], ["O", 0.0886, 0.0592, 0.8271], ["O", 0.3724, 0.3769, 0.8021], ["O", 0.4273, 0.0014, 0.5203], ["O", 0.3672, 0.5215, 0.0925], ["O", 0.0929, 0.8782, 0.6952], ["O", 0.5062, 0.2516, 0.946], ["O", 0.9585, 0.4299, 0.176], ["O", 0.0479, 0.6838, 0.3262], ["O", 0.3713, 0.2661, 0.6166], ["Si", 0.6377, 0.0123, 0.7282], ["O", 0.3998, 0.9834, 0.298], ["Si", 0.5092, 0.3262, 0.2912], ["Be", 0.8296, 0.9545, 0.2772], ["Si", 0.4483, 0.3674, 0.6807], ["O", 0.0452, 0.2281, 0.1882], ["O", 0.9719, 0.2471, 0.7767], ["O", 0.0733, 0.3653, 0.3607], ["O", 0.3131, 0.3066, 0.0175], ["Be", 0.4029, 0.3192, 0.921], ["O", 0.6562, 0.6615, 0.3424], ["O", 0.1763, 0.396, 0.1464], ["O", 0.5874, 0.7588, 0.9886], ["O", 0.602, 0.0046, 0.3914], ["O", 0.3101, 0.8643, 0.6427], ["O", 0.1679, 0.4935, 0.719], ["Si", 0.1301, 0.7302, 0.9747], ["O", 0.7582, 0.4008, 0.0795], ["O", 0.7942, 0.7462, 0.9143], ["O", 0.0956, 0.2252, 0.9721], ["Si", 0.0114, 0.2986, 0.4682], ["Be", 0.3203, 0.0959, 0.2944], ["O", 0.125, 0.8545, 0.9173], ["O", 0.785, 0.4953, 0.2878], ["Be", 0.8318, 0.2494, 0.3865], ["O", 0.2362, 0.6549, 0.2146], ["O", 0.9055, 0.1282, 0.0378], ["O", 0.5144, 0.9533, 0.7158], ["O", 0.7061, 0.8181, 0.497], ["O", 0.7661, 0.0539, 0.2057], ["Be", 0.2954, 0.1923, 0.6986], ["Be", 0.5513, 0.5272, 0.5579], ["O", 0.8097, 0.2762, 0.2562], ["Si", 0.0595, 0.9239, 0.819], ["Be", 0.4169, 0.0124, 0.1627], ["Be", 0.6925, 0.3479, 0.7479], ["Be", 0.7032, 0.1854, 0.2665], ["O", 0.171, 0.0697, 0.3188], ["O", 0.4937, 0.812, 0.4142], ["O", 0.1241, 0.2189, 0.5118], ["Si", 0.0664, 0.3609, 0.2229], ["Be", 0.3687, 0.237, 0.1194], ["O", 0.9636, 0.4696, 0.7964], ["O", 0.3241, 0.072, 0.7121], ["Si", 0.6015, 0.7429, 0.4643], ["O", 0.4715, 0.9443, 0.0718], ["O", 0.0223, 0.3767, 0.5991], ["O", 0.7071, 0.3266, 0.877], ["O", 0.0615, 0.7247, 0.0952], ["O", 0.1544, 0.7839, 0.4995], ["Be", 0.9301, 0.0553, 0.3952], ["Si", 0.1827, 0.879, 0.5916], ["O", 0.8034, 0.3734, 0.6701], ["O", 0.6365, 0.126, 0.8053], ["O", 0.3442, 0.1212, 0.1657], ["Si", 0.0329, 0.1521, 0.0769], ["O", 0.314, 0.1618, 0.4177], ["O", 0.5877, 0.2319, 0.2339], ["Si", 0.7034, 0.0529, 0.468], ["Si", 0.6687, 0.5154, 0.3529], ["Si", 0.3262, 0.6474, 0.1091], ["O", 0.6831, 0.5537, 0.9341], ["O", 0.873, 0.3533, 0.4619], ["O", 0.0741, 0.6404, 0.8846], ["O", 0.9475, 0.1783, 0.4199], ["O", 0.2601, 0.6952, 0.9958], ["O", 0.1711, 0.004, 0.5294]]}, "structure_after_r2scan": {"lattice_angstrom": [[11.962, 0.098, 0.162], [0.098, 11.808, -0.028], [0.162, -0.028, 11.466]], "sites_fractional": [["O", 0.1523, 0.8608, 0.2377], ["O", 0.0485, 0.5928, 0.5391], ["O", 0.6774, 0.0537, 0.6114], ["O", 0.5658, 0.463, 0.2912], ["Si", 0.1903, 0.1143, 0.447], ["Si", 0.0955, 0.983, 0.2355], ["Be", 0.0924, 0.4963, 0.6024], ["Si", 0.8289, 0.3975, 0.1944], ["O", 0.4074, 0.3369, 0.1968], ["O", 0.193, 0.2536, 0.7659], ["Si", 0.5247, 0.8123, 0.0861], ["Si", 0.6186, 0.2093, 0.9259], ["Si", 0.4835, 0.9505, 0.4048], ["O", 0.6084, 0.8243, 0.1973], ["O", 0.7091, 0.9252, 0.7994], ["O", 0.921, 0.9198, 0.8263], ["O", 0.5605, 0.6521, 0.5579], ["Be", 0.7775, 0.4068, 0.5422], ["Si", 0.1236, 0.7264, 0.2214], ["Be", 0.3184, 0.4103, 0.1289], ["O", 0.1599, 0.4273, 0.9104], ["Si", 0.0849, 0.1959, 0.8307], ["Si", 0.8044, 0.882, 0.8854], ["Be", 0.234, 0.3864, 0.7912], ["O", 0.5759, 0.3304, 0.6936], ["Be", 0.3906, 0.2428, 0.4783], ["Si", 0.7112, 0.6736, 0.9811], ["Be", 0.8229, 0.8333, 0.4512], ["O", 0.4302, 0.7248, 0.1268], ["O", 0.6738, 0.4758, 0.4927], ["O", 0.4436, 0.4771, 0.603], ["O", 0.7503, 0.6701, 0.1202], ["O", 0.091, 0.0326, 0.1039], ["Be", 0.7173, 0.4309, 0.9666], ["O", 0.4771, 0.3059, 0.4163], ["O", 0.97, 0.9861, 0.2943], ["O", 0.7216, 0.1803, 0.4191], ["O", 0.8196, 0.987, 0.4349], ["Be", 0.1832, 0.3454, 0.0162], ["Si", 0.3925, 0.9724, 0.6549], ["O", 0.7907, 0.944, 0.0129], ["O", 0.8057, 0.8247, 0.2912], ["O", 0.9323, 0.7859, 0.4925], ["Si", 0.041, 0.7094, 0.4686], ["Si", 0.7136, 0.7473, 0.231], ["Si", 0.0887, 0.5161, 0.833], ["Si", 0.9324, 0.3673, 0.7187], ["O", 0.6875, 0.1445, 0.0234], ["Si", 0.7874, 0.0685, 0.0716], ["O", 0.0846, 0.0617, 0.8241], ["O", 0.3711, 0.372, 0.8004], ["O", 0.4278, 0.0076, 0.5214], ["O", 0.3573, 0.5191, 0.0736], ["O", 0.0944, 0.8794, 0.6918], ["O", 0.4963, 0.251, 0.9746], ["O", 0.9603, 0.4281, 0.1742], ["O", 0.049, 0.681, 0.3278], ["O", 0.3716, 0.2631, 0.613], ["Si", 0.6251, 0.0109, 0.7368], ["O", 0.4085, 0.9838, 0.2943], ["Si", 0.5131, 0.3326, 0.2846], ["Be", 0.831, 0.9554, 0.2819], ["Si", 0.4477, 0.3639, 0.6743], ["O", 0.0436, 0.2272, 0.1934], ["O", 0.9681, 0.2496, 0.7817], ["O", 0.0692, 0.3668, 0.3658], ["O", 0.3078, 0.3062, 0.0146], ["Be", 0.3993, 0.3209, 0.9214], ["O", 0.6598, 0.6628, 0.3461], ["O", 0.1763, 0.3941, 0.1502], ["O", 0.598, 0.7526, 0.9807], ["O", 0.6054, 0.0063, 0.3921], ["O", 0.3109, 0.8641, 0.6397], ["O", 0.1666, 0.4884, 0.714], ["Si", 0.129, 0.7325, 0.971], ["O", 0.7653, 0.3961, 0.0775], ["O", 0.8034, 0.7474, 0.907], ["O", 0.0934, 0.2269, 0.9732], ["Si", 0.0076, 0.296, 0.4725], ["Be", 0.3323, 0.0991, 0.2853], ["O", 0.1121, 0.8578, 0.9186], ["O", 0.7858, 0.4943, 0.2887], ["Be", 0.8315, 0.2486, 0.3928], ["O", 0.2398, 0.6567, 0.2118], ["O", 0.9046, 0.1318, 0.0384], ["O", 0.5091, 0.9457, 0.7192], ["O", 0.7065, 0.8159, 0.5071], ["O", 0.7698, 0.0561, 0.2122], ["Be", 0.2953, 0.1912, 0.6986], ["Be", 0.5504, 0.5283, 0.562], ["O", 0.8151, 0.275, 0.2589], ["Si", 0.054, 0.928, 0.8161], ["Be", 0.4276, 0.0103, 0.1542], ["Be", 0.6844, 0.3453, 0.7501], ["Be", 0.708, 0.1897, 0.2704], ["O", 0.1723, 0.0688, 0.3115], ["O", 0.5, 0.8157, 0.4202], ["O", 0.121, 0.2151, 0.5109], ["Si", 0.0659, 0.3604, 0.2252], ["Be", 0.396, 0.237, 0.0987], ["O", 0.9633, 0.4724, 0.8021], ["O", 0.3238, 0.072, 0.7195], ["Si", 0.6036, 0.7439, 0.4722], ["O", 0.4778, 0.9363, 0.0615], ["O", 0.0174, 0.3769, 0.6017], ["O", 0.6886, 0.323, 0.8826], ["O", 0.0621, 0.7196, 0.0957], ["O", 0.155, 0.7818, 0.4964], ["Be", 0.929, 0.0526, 0.4044], ["Si", 0.1867, 0.8783, 0.5872], ["O", 0.8, 0.3768, 0.6802], ["O", 0.6084, 0.1249, 0.8152], ["O", 0.3644, 0.1242, 0.1563], ["Si", 0.0298, 0.1528, 0.0787], ["O", 0.3125, 0.1643, 0.4094], ["O", 0.5981, 0.2392, 0.2316], ["Si", 0.7005, 0.056, 0.4729], ["Si", 0.6694, 0.5169, 0.3545], ["Si", 0.3256, 0.647, 0.0985], ["O", 0.6983, 0.5508, 0.9271], ["O", 0.8701, 0.3531, 0.4668], ["O", 0.0783, 0.6426, 0.8787], ["O", 0.9436, 0.1759, 0.4291], ["O", 0.2595, 0.7053, 0.989], ["O", 0.1789, 0.0028, 0.5248]]}, "run_times": ["r²SCAN and HSE06 on the channel's crystal in our DFT code (4 atoms): 11 s on 16 vCPUs (Intel Xeon).", "melt, quench and vibrations of the glass with PET-MAD, 6 runs (125 atoms): 1,884 to 1,982 s each on 4 vCPUs (AMD EPYC).", "r²SCAN relaxation of the glass in our DFT code, 6 runs (125 atoms): 118 to 364 s each on 16 vCPUs (AMD EPYC).", "levels of the glass in our DFT code, once with HSE06 and twice with dielectric-dependent PBE0, 6 runs (125 atoms): 246 to 397 s each on 16 vCPUs (AMD EPYC, Intel Xeon).", "melt and quench of the insulator on the channel with PET-MAD, 10 runs (307 atoms): 826 to 3,410 s each on 16 vCPUs (AMD EPYC, Intel Xeon).", "r²SCAN relaxation of the stack in our DFT code, 10 runs (397 atoms): 290 to 1,645 s each on 16 vCPUs (AMD EPYC, Intel Xeon)."]}